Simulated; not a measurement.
{"formula": "Mg4In4Ga", "space_group": "I4/mmm", "property": "optical response and colour of a metal", "method": {"name": "r²SCAN", "program": "dft", "known_error": "In our tests on 21 metals, its reflectance near 633 nm missed the measured one by 4 percentage points in the median, but by 19 to 28 in copper, TiN and AuAl₂, and in an earlier test by 38 in VN."}, "notes": ["The spectrum is that of independent particles, without local fields or spin–orbit coupling. The free electrons' damping isn't calculated, but taken as 0.1 eV. The transitions between bands are smeared by 0.1 eV, and their lifetimes, which would smooth peaks and dips, are left out.", "A reflectance is a flat surface's at normal incidence, and the colour is that of its mirror reflection in daylight. They and ε are means over polarisations. The film is free-standing and has that mean ε, and the sunlight is AM1.5G. The sphere is far smaller than the wavelength, and a value for a range is a mean over photon energy.", "The lowest plasmon is taken as the first energy at which ε₁ rises through zero with an ε₂ under 2, or under 5 if that zero is sharp. The strongest peak of energy loss can lie far higher. Over 8 eV ε₁ often grazes zero, so the plasmon can be many eV wide, and another zero could have counted. Its energy hasn't been tested against measurement."], "structure": {"cell": {"a": 9.609, "c": 4.369}, "sites": [["Mg", "8h", 0.3374, 0.3374, 0], ["In", "8i", 0.324, 0, 0], ["Ga", "2a", 0, 0, 0]], "relaxed_in": "r²SCAN", "starting_structure": "a calculated one from the Alexandria database"}, "values": {"unscreened_plasma_energy_of_free_electrons_eV": 7.4, "least_unscreened_plasma_energy_over_polarisations_eV": 7.31, "polarisation_of_plasmon_and_onset": "none, as they are those of the mean ε", "lowest_plasmon_eV": 11.64, "interband_onset_eV": null, "reflectance_percent": {"450 nm": 88, "550 nm": 88, "633 nm": 86, "650 nm": 85}, "permittivity_at_633_nm": {"ε1": -39, "ε2": 26}, "interband_ε2": {"0.5 eV": 166, "0.75 eV": 85, "1 eV": 68, "1.25 eV": 55, "1.5 eV": 41, "2 eV": 24, "3 eV": 5.2, "5 eV": 0.98}, "plasmonic_quality_−ε1/ε2_at_633_nm": 1.5, "colour_CIELAB": {"L*": 95, "a*": -1, "b*": -1, "C*": 1}, "sunlight_absorbed_by_an_opaque_piece_percent": 14, "daylight_through_a_10_nm_film_percent": 12, "width_of_hyperbolic_range_eV": 0.0, "absorption_of_a_small_sphere_in_water_um2_per_um3": {"400 to 700 nm": 4.2, "700 to 1350 nm": 1.6}, "mean_interband_ε2_from_800_to_2500_nm": 73}, "ground_state": {"method": "r²SCAN", "program": "dft", "energy_above_hull_meV_per_atom": 56, "magnetic_order": "none"}, "notes_on_the_results": {"notes": ["The free electrons' plasma energy is 7.40 eV (7.3 across c and 7.6 along c). With the transitions between bands, the lowest plasmon lies at 11.64 eV, where the mean ε₁ rises through zero and ε₂, with the free electrons' part, is 0.09.", "The mean ε₂ of the transitions between bands is already over 1 at 0.3 eV, the lowest energy that is looked at, so no onset is given. A clear window, in which it stays under 1 just above the plasmon, is looked for only where the plasmon lies under 5 eV.", "At 633 nm, depending on the polarisation, it reflects 88% across c and 81% along c, a contrast of 6 points by the unrounded values.", "The absorption of a small sphere of it in water has no strong, clear peak between 0.5 and 5 eV, but rises to 81 μm² per μm³ by 5 eV. The sphere's plasmon needs ε₁ near −3.5 and a small ε₂."]}, "run_times": {"this_property": ["r²SCAN single point with independent-particle optics (9 atoms, 320 k-points, 80-point k-mesh for the optics, 112 bands, k·p interpolation between the k-points): 79 s on 4 vCPUs (AMD EPYC)."]}}